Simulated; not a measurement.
{"property": "how strain changes a hop's barrier", "host": "In0.5Ga0.5As ordered in (001) planes", "formula": "InGaAs2", "defect": "an interstitial Br", "symbol": "Br_i", "method": "Plane-wave PAW DFT, in a supercell of 256 sites with one k-point away from Γ, Gaussian smearing of 0.01 eV and no symmetry, at 0 K and without vibrations, dispersion or spin–orbit coupling. The starts are the lowest form and the highest saddle of the lowest path for long-range travel that a search with elastic bands had found in r²SCAN, without strain and with an older build. r²SCAN relaxed the atoms to 0.005 eV/Å without strain, and to 0.01 at each strain of the series. The saddle, to twice those forces, came from a minimum-mode search that tested its curvature and order once but not its ends, and was mostly followed by relaxations across that mode and our own Newton steps along it. HSE06 and PBEsol each moved the atoms again, without strain. Each method has its own lattice and elastic constants, and its cutoff's middle is 450 eV in r²SCAN, 390 eV in HSE06 and 390 eV in PBEsol. Each relaxed cell was searched for lower electronic states. A strained one starts from the unstrained structure and magnetic order, so another form may come lower under strain. Dipoles come from the stress less the perfect supercell's, averaged over the defect's own symmetry. Charged formation energies have Kumagai and Oba's correction, with r²SCAN's static permittivity and its slope in the strain. Their dipoles take the band edge's own slope, in place of the program's estimated offset. A barrier is a plain difference of energies.", "known_error": "This kind missed its check against measurements. The main methods missed five measured migration volumes, all small, by 93% of their mean size on average. Only one was in a host with a gap, germanium, where r²SCAN has the right sign but over twice the size. No saddle's anisotropy was checked. A migration volume can depend on the supercell's size, mostly in oxides and Ge. In r²SCAN a larger supercell changed 13 of 77 migration volumes by over 10% and 0.5 Å³, with a median of 19% among those. Ten of them were among the 32 in oxides, and two among the five in Ge.", "definitions": "Strain and stress are positive in tension. The conventional cell's a lies along x and its b in the plane of x and y, and tensors are listed as xx, yy, zz, yz, xz and xy. The elastic dipole is minus the formation energy's slope in the strain, with the atoms' chemical potentials fixed. The relaxation volume is that energy's slope in the pressure, where 1 Å³ is 6.24 meV/GPa. It's the crystal's change of volume at a fixed number of sites. An atom's listed neighbours are only its nearest, and may leave out bonds that are over about a tenth longer. This ordered cell's [1 0 0] is zinc blende's [1 1 0]. A charged defect's values depend on where its electrons go, and have the Fermi level tied to the valence band's top unless they name the conduction band. Where a strain splits either edge, dipoles and slopes take its mean. The barrier is the saddle's energy over the lowest form's, which needn't lie beside it, and leaves out the defect's formation. The migration dipole is the saddle's less the mean over the lowest form's orientations, and a positive migration volume means that pressure raises the barrier. Under biaxial strain the crystal is a film on the named plane with a free face, and under uniaxial stress a bar along the named direction with free sides, both by linear elasticity. Slopes are for the printed orientation under each equivalent plane or direction. The series takes at each sign the one that lowers the energy most, as if the defect could turn, and does so for the form and the saddle separately, so it gives the easiest copy of this hop, which needn't be enough for long-range travel. The barrier's slopes hold only while a strain splits the lowest form's orientations by less than kT.", "notes": ["This charge needn't be the stable one at a given Fermi level.", "Without strain, one such path runs only within one plane, or any equivalent one, and the search found none as low that spreads further."], "host_crystal": {"space_group": "P-4m2", "a_b_c_Å": {"r²SCAN": [4.153, 4.153, 5.922], "HSE06": [4.16, 4.16, 5.926], "PBEsol": [4.144, 4.144, 5.903]}, "volume_per_atom_Å3": {"r²SCAN": 25.54, "HSE06": 25.64, "PBEsol": 25.35}, "bulk_modulus_GPa": {"r²SCAN": 64, "HSE06": 64, "PBEsol": 61}, "elastic_constants_in_r²SCAN_GPa": {"C11": 118, "C12": 25, "C13": 48, "C33": 99, "C44": 46, "C66": 24}, "band_gap_eV": {"r²SCAN": 0.3, "HSE06": 0.61}, "gap_under_pressure_meV_per_GPa": {"r²SCAN": 96.0, "HSE06": 103.9}}, "lowest_form": {"charge": -1, "net_spin_μB": 0, "structure_in_r²SCAN": {"point_group_within_0.04_Å": "m", "in_words": "One Br has 1 Ga at 2.33 Å, and lies 1.18 Å from a site of As, which in the perfect crystal has 4 neighbours at a mean 2.55 Å. One As lies between the sites, with 1 Ga at 2.40 Å and 2 In at 2.63 Å. The host's other largest moves are Ga by 0.82 Å, As by 0.44 Å, As by 0.39 Å and Ga by 0.31 Å.", "nearest_atoms_Å": ["As -1.42 0.00 -0.56", "Br 1.42 0.00 0.56", "Ga 3.04 0.00 2.23", "Ga -2.13 0.00 1.73", "In 0.05 -2.07 -1.25", "In 0.05 2.07 -1.25", "As -4.33 0.00 0.57", "As 4.79 0.00 0.53", "Ga -6.28 0.00 1.94"]}, "Bader_charges_and_volumes_in_r²SCAN": "Br -0.63 e and 31.5 Å³; As -0.75 e and 25.7 Å³; the perfect host's As -0.80 e and 30.9 Å³; the perfect host's Ga +0.78 e and 17.3 Å³; the perfect host's In +0.83 e and 22.9 Å³", "elastic_dipole_eV": {"r²SCAN": [19.2, -0.1, 13.1, 0.0, 6.5, 0.0], "HSE06": [19.0, 0.2, 12.7, 0.0, 7.0, 0.0]}, "relaxation_volume_Å3": {"r²SCAN": 26.8, "HSE06": 26.5}, "relaxation_volume_with_the_Fermi_level_at_the_conduction_band_Å3": {"r²SCAN": 11.4, "HSE06": 9.9}}, "saddle": {"charge": -1, "net_spin_μB": 0, "structure_in_r²SCAN": {"point_group_within_0.04_Å": "1", "in_words": "One Br lies between the sites, with 1 Ga at 2.46 Å, 2 In at 2.71 to 2.73 Å and 1 Ga at 2.88 Å. The host's other largest moves are Ga by 0.52 Å, As by 0.41 Å and As by 0.33 Å.", "nearest_atoms_Å": ["Br 0.00 0.00 0.00", "Ga 1.64 0.49 -1.76", "In -0.40 2.23 1.49", "In -0.29 -2.29 1.45", "Ga -2.43 0.04 -1.54", "As 1.79 -2.36 -0.25", "As 1.75 2.51 -0.21"]}, "Bader_charges_and_volumes_in_r²SCAN": "Br -0.62 e and 23.6 Å³", "elastic_dipole_eV": {"r²SCAN": [7.1, 20.3, 14.8, -3.0, -0.9, -0.4], "HSE06": [6.6, 20.3, 14.4, -3.5, -0.5, -0.5]}, "relaxation_volume_Å3": {"r²SCAN": 35.2, "HSE06": 34.5}, "relaxation_volume_with_the_Fermi_level_at_the_conduction_band_Å3": {"r²SCAN": 19.8, "HSE06": 17.8}}, "hop": {"largest_moves_between_its_ends": "Br by (-2.1, 0.0, -0.7) Å and Ga by (0.0, -0.8, 0.1) Å", "barrier_eV": {"r²SCAN": 1.0, "HSE06": 0.94, "PBEsol": 0.96}, "migration_dipole_eV": {"r²SCAN": [-2.5, 10.8, 1.7, -3.0, -0.9, -0.4], "HSE06": [-3.0, 10.8, 1.7, -3.5, -0.5, -0.5], "PBEsol": [-2.4, 10.3, 1.7, -3.1, -0.7, -0.5]}, "migration_volume_Å3": {"r²SCAN": 8.4, "HSE06": 8.0, "PBEsol": 8.5}, "slopes_of_the_barrier": {"meV_per_%_of_biaxial_strain": {"(0 0 1)": {"r²SCAN": -67, "HSE06": -61, "PBEsol": -62}}, "meV_per_%_of_strain_under_uniaxial_stress": {"[1 0 0]": {"r²SCAN": 34, "HSE06": 40, "PBEsol": 40}, "[0 1 0]": {"r²SCAN": -100, "HSE06": -100, "PBEsol": -97}}}, "classical_rates_with_an_assumed_prefactor_of_1e13_per_s": {"at_400_°C": {"log10_of_hops_per_s": {"r²SCAN": 5.5, "HSE06": 5.9, "PBEsol": 5.8}, "factor_at_1_GPa_of_pressure": {"r²SCAN": 0.4, "HSE06": 0.42, "PBEsol": 0.4}, "range_of_the_methods_in_decades": 0.4}}}, "agreement_of_the_methods": "Each of the defect's volumes and slopes has 2 to 3 methods. Of the 8 that aren't close to zero, they agree on every sign, and their range is a median 7% of the largest size.", "series_in_r²SCAN": {"hydrostatic_pressure": {"volume_change_%": [-1.5, 0.0, 1.5], "pressure_GPa": [1.0, 0.0, -0.92], "lowest_form": {"mean_distance_from_Br_to_its_1_nearest_Ga_Å": [2.325, 2.328, 2.331]}, "saddle": {"mean_distance_from_Br_to_its_1_nearest_Ga_Å": [2.447, 2.457, 2.468]}, "barrier_eV": [1.05, 0.997, 0.949]}, "biaxial_strain_on_(0 0 1)": {"strain_%": [-2.0, -1.0, 0.0, 1.0, 2.0], "stress_GPa": [-2.09, -1.0, 0.0, 0.94, 1.8], "volume_change_per_unit_strain": 1.04, "lowest_form": {"mean_distance_from_Br_to_its_1_nearest_Ga_Å": [2.329, 2.328, 2.328, 2.327, 2.327]}, "saddle": {"mean_distance_from_Br_to_its_1_nearest_Ga_Å": [2.447, 2.452, 2.457, 2.465, 2.473]}, "barrier_eV": [1.166, 1.073, 0.997, 0.94, 0.901]}, "uniaxial_stress_along_[1 0 0]_unless_another_is_named": {"strain_%": [-1.0, 0.0, 1.0], "stress_GPa": [-0.98, 0.0, 0.93], "volume_change_per_unit_strain": 0.51, "lowest_form": {"direction": ["[0 1 0]", null, "[1 0 0]"], "mean_distance_from_Br_to_its_1_nearest_Ga_Å": [2.329, 2.328, 2.329]}, "saddle": {"direction": ["[1 0 0]", null, "[0 1 0]"], "mean_distance_from_Br_to_its_1_nearest_Ga_Å": [2.459, 2.457, 2.466]}, "barrier_eV": [1.065, 0.997, 0.998]}}, "run_times": ["r²SCAN relaxation and search for lower states of the perfect supercell, in the DFT code (256 atoms): 312 s on 32 vCPUs (AMD EPYC).", "r²SCAN relaxation and search for lower states, in the DFT code (257 atoms): 714 s on 32 vCPUs (Intel Xeon).", "r²SCAN relaxations and searches for lower states under strain of the perfect supercell, in the DFT code, 4 runs (256 atoms): 576 to 941 s each on 32 vCPUs (AMD EPYC).", "r²SCAN relaxations and searches for lower states under strain, in the DFT code (257 atoms): 2,386 s on 32 vCPUs (AMD EPYC).", "r²SCAN saddle search and search for lower states, in the DFT code (257 atoms): 2,573 s on 32 vCPUs (Intel Xeon).", "r²SCAN saddle searches and searches for lower states under strain, in the DFT code (257 atoms): 4,749 s on 32 vCPUs (AMD EPYC 9755).", "HSE06 relaxation and search for lower states of the perfect supercell, in the DFT code (256 atoms): 104 s on one H200.", "HSE06 relaxation and search for lower states, in the DFT code (257 atoms): 108 s on one H100.", "HSE06 saddle search and search for lower states, in the DFT code (257 atoms): 122 s on one H100.", "PBEsol relaxation and search for lower states of the perfect supercell, in the DFT code (256 atoms): 207 s on 32 vCPUs (AMD EPYC).", "PBEsol relaxation and search for lower states, in the DFT code (257 atoms): 458 s on 32 vCPUs (AMD EPYC 9755).", "PBEsol saddle search and search for lower states, in the DFT code (257 atoms): 527 s on 32 vCPUs (AMD EPYC 9755)."]}